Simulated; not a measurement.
{"formula": "Mg2Co12B7", "space_group": "Pm", "property": "relaxed structure and formation energy", "method": {"name": "r²SCAN", "program": "dft", "known_error": "On magnetic metals in our tests, it missed measured formation enthalpies by 0.08 eV per atom and volumes by 2% on average. Its competing phases and elements may have used any of our builds. Put on one zero, their energies agreed within 0.13 meV per atom in nine of ten, but about one magnetic run in fifty ended in another state."}, "notes": ["A learned potential took the relaxation's first steps, and DFT finished it. No distortion of lower symmetry was looked for, except any that an order of spins or orbitals brings, so the crystal may be unstable against one.", "The hull is built from a list of measured and predicted phases of these elements, in the same method. Most of those were relaxed by a learned potential and then loosely by DFT, which in a few left the potential's cell as it was.", "In our tests the cohesive energies of 22 transition metals missed by 0.4 eV per atom on average, and a compound carries its elements' errors in proportion.", "The states at the Fermi level are averaged over about 0.1 eV.", "A label such as Mg1 counts that element's sites, in the structure's order.", "The formation energy is relative to hcp Mg, ferromagnetic fcc Co (lower in r²SCAN than its usual form) and α-rhombohedral B.", "Our list of phases has no other structure of this formula, so none was compared.", "r²SCAN puts the magnetic metals Cr, Fe and Co too low in energy beside many of their compounds, so one that has been made can seem unstable, most of all where that element is among its competing phases. In our tests, the formation energies of CoSb, Co₂P, Zr₂Co, HfCo₂, FeGe, FeSi and Cr₃Si lay about 0.1 to 0.2 eV per atom above measured ones, but those of Pt's alloys with Cr or Fe (CrPt₃, FePt, FePt₃ and Fe₃Pt) lay about as far below.", "r²SCAN can give a metal moments that are too large, or that the real one lacks, and can choose the wrong order."], "caution": "Some of these results are doubtful; see the notes after them.", "values": {"formation_energy_eV_per_atom": -0.091, "energy_above_hull_meV_per_atom": 107, "cohesive_energy_eV_per_atom": 5.02, "band_gap_eV": 0.0, "states_at_fermi_level_per_eV_per_atom": 0.57, "unenhanced_sommerfeld_coefficient_mJ_per_K2_per_mol_of_atoms": 1.35, "density_g_per_cm3": 7.02, "volume_Å3_per_atom": 9.37, "magnetic_order": "ferrimagnetic", "kind_of_order_is_decided_in_this_method": false, "net_moment_μB_per_formula_unit": 3.51, "dimensions_of_bonding": 3, "is_polar": true, "nearest_neighbours_Å": {"Co–B": 1.98, "Mg–B": 2.61}, "neighbours": {"Mg1": "6 B (2 at 2.66, 2 at 2.67 and 2 at 2.68 Å) and 12 Co at 2.71 to 2.98 Å [MgB₆ trigonal prism]", "Mg2": "6 B (2 at 2.61 and 4 at 2.62 Å) and 9 Co at 2.65 to 2.82 Å [MgB₆ trigonal prism]", "Co1 and Co8": "4 B at 2.11 to 2.32 Å, 5 Co at 2.30 to 2.58 Å and 3 Mg at 2.72 to 2.98 Å [CoB₄ tetrahedron, angles 99 to 116°]", "Co2, Co4, Co7 and Co11": "4 B at 1.98 to 2.18 Å, 5 Co at 2.28 to 2.57 Å and 3 Mg at 2.65 to 2.97 Å [CoB₄ tetrahedron, angles 103 to 118°]", "Co3 and Co6": "4 B at 2.00 to 2.09 Å, 7 Co at 2.28 to 2.47 Å and 1 Mg at 2.79 to 2.81 Å", "Co5": "4 B (2 at 2.00 and 2 at 2.01 Å), 7 Co at 2.30 to 2.46 Å and 1 Mg at 2.81 Å [CoB₄ tetrahedron, angles 99 to 112°]", "Co9 and Co12": "5 B at 2.03 to 2.37 Å and 9 Co at 2.42 to 2.65 Å [more B from 2.94 Å]", "Co10": "5 B (1 at 2.09, 2 at 2.23 and 2 at 2.24 Å) and 9 Co at 2.45 to 2.64 Å", "B1 and B3": "7 Co (5 at 2.00 to 2.11 and 2 at 2.34 to 2.37 Å) and 2 Mg at 2.61 to 2.62 Å", "B2 and B5": "7 Co at 1.98 to 2.32 Å and 2 Mg at 2.62 to 2.68 Å", "B4": "9 Co at 2.00 to 2.25 Å [BCo₉ tricapped trigonal prism]", "B6 and B7": "7 Co at 2.01 to 2.18 Å and 2 Mg at 2.66 to 2.67 Å"}, "shortest_distances_of_other_pairs_Å": {"Mg–Mg": 3.29}, "lowest_mixture_of_other_formulas": [{"formula": "Mg10Co19B16", "space_group": "I-43m", "share_of_atoms": 0.429, "formation_energy_eV_per_atom": -0.221, "structure_is_by_analogy": true}, {"formula": "CoB", "space_group": "Pnma", "share_of_atoms": 0.362, "formation_energy_eV_per_atom": -0.287, "structure_is_from": "the Materials Project"}, {"formula": "Co", "share_of_atoms": 0.209}], "energy_above_that_mixture_meV_per_atom": 107}, "structure": {"cell": {"a": 8.264, "b": 3.289, "c": 8.305, "beta": 119.36}, "sites": [["Mg", "1a", 0, 0, 0], ["Mg", "1b", 0.3369, 0.5, 0.6723], ["Co", "1a", 0.0982, 0, 0.3961], ["Co", "1a", 0.3026, 0, 0.9045], ["Co", "1a", 0.3863, 0, 0.2146], ["Co", "1a", 0.6064, 0, 0.7068], ["Co", "1a", 0.7877, 0, 0.1807], ["Co", "1a", 0.8227, 0, 0.612], ["Co", "1b", 0.0559, 0.5, 0.7719], ["Co", "1b", 0.2291, 0.5, 0.2947], ["Co", "1b", 0.5489, 0.5, 0.1264], ["Co", "1b", 0.5696, 0.5, 0.4531], ["Co", "1b", 0.715, 0.5, 0.9463], ["Co", "1b", 0.8777, 0.5, 0.4312], ["B", "1a", 0.0765, 0, 0.6387], ["B", "1a", 0.3883, 0, 0.456], ["B", "1a", 0.5601, 0, 0.9313], ["B", "1a", 0.6648, 0, 0.3366], ["B", "1b", 0.2724, 0.5, 0.0389], ["B", "1b", 0.7744, 0.5, 0.7314], ["B", "1b", 0.9415, 0.5, 0.219]], "relaxed_in": "r²SCAN", "before_relaxation": {"source": "a calculated one from the Alexandria database", "space_group": "P-6", "cell": {"a": 8.292, "c": 3.332}, "sites": [["Mg", "1a", 0, 0, 0], ["Mg", "1d", "1/3", "2/3", 0.5], ["Co", "3j", 0.1013, 0.4052, 0], ["Co", "3j", 0.3891, 0.2083, 0], ["Co", "3k", 0.0558, 0.7741, 0.5], ["Co", "3k", 0.5523, 0.1229, 0.5], ["B", "1e", "2/3", "1/3", 0], ["B", "3j", 0.0708, 0.6347, 0], ["B", "3k", 0.2753, 0.0433, 0.5]]}}, "notes_on_the_results": {"notes": ["The crystal's relaxation began in space group P-6 with 21 atoms in the primitive cell, and didn't keep that symmetry.", "The magnetic order is undecided, since the lowest states are too close to rank with confidence.", "Against the structure on which the magnetic orders were first compared, the lowest one's relaxation shifts atoms by up to 0.11 Å."]}, "run_times": {"relaxation_and_ground_state": ["The learned potential PET-OMat, first guess at the structure, which DFT may not use (21 atoms): 9 s on 4 vCPUs (Intel Xeon).", "r²SCAN single point, 3 runs (21 atoms): from 43 s (300 k-points, light settings) to 87 s (63 k-points, spin-polarised) on 4 vCPUs (Intel Xeon), summing to 3.2 min.", "r²SCAN single point, 63 runs (spin-polarised): from 23 s to 4.0 min (both of those: 21 atoms, 300 k-points, light settings) on 16 vCPUs, summing to 93 min.", "r²SCAN relaxation, 5 runs: from 23 s (21 atoms, 275 k-points, 7 steps) to 5.4 min (42 atoms, 150 k-points, spin-polarised, 11 steps) on 16 vCPUs (Intel Xeon), summing to 12 min.", "r²SCAN single point, 4 runs (21 atoms, 300 k-points, spin-polarised, light settings): 70 s to 7.2 min each on 16 vCPUs (Intel Xeon), summing to 16 min.", "r²SCAN single point, 20 runs (21 atoms, 300 k-points, spin-polarised, light settings): 4.2 to 12 min each on 32 vCPUs (Intel Xeon), summing to 2.0 h.", "r²SCAN single point, with its SCF unconverged, 18 runs (21 atoms, 300 k-points, spin-polarised, light settings): 6.3 to 20 min each on 16 vCPUs (Intel Xeon), summing to 3.2 h.", "r²SCAN single point with band energies (21 atoms, 576 k-points, bands at 332 k-points, spin-polarised): 3.7 min on 16 vCPUs (Intel Xeon).", "Together these used 148 vCPU-hours."]}}